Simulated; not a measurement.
{"formula": "NiGeSe3", "space_group": "C2/m", "property": "band gap under pressure", "method": {"name": "r²SCAN+rVV10, from cells of slightly less and more volume with the shape and atoms relaxed, at 0 K", "program": "dft", "known_error": "In our tests of r²SCAN on nine mostly stiff crystals without moments, the gap's dE/d ln V was on average 1.0 eV from the measured one and its dE/dP 7 meV per GPa, though a soft crystal's error per GPa can be many times that."}, "notes": ["Its molecules, chains or layers are only weakly bound to one another, so the modulus, and any slope per GPa, is rough."], "caution": "The crystal's structure or ground state is in some doubt; see the notes after the results.", "values": {"gap_slope_with_pressure_meV_per_GPa": -109, "gap_slope_with_log_volume_eV": 2.4, "least_direct_gap_slope_with_log_volume_eV": 2.07, "hydrostatic_bulk_modulus_GPa": 22.0}, "structure": {"cell": {"a": 14.774, "b": 3.513, "c": 9.271, "beta": 104.78}, "sites": [["Ni", "4i", 0.1194, 0, 0.4676], ["Ge", "4i", 0.4133, 0, 0.2017], ["Se", "4i", 0.1303, 0, 0.9699], ["Se", "4i", 0.3159, 0, 0.3728], ["Se", "4i", 0.4204, 0, 0.7003]], "relaxed_in": "r²SCAN+rVV10", "starting_structure": "a calculated one from the Alexandria database"}, "ground_state": {"method": "r²SCAN+rVV10", "program": "dft", "energy_above_hull_meV_per_atom": 49, "band_gap_eV": 0.78, "magnetic_order": "none"}, "notes_on_the_results": {"notes": ["With 2% less and more volume (steps of 0.02 in ln V), and the shape and atoms relaxed, the pressure changes by +0.50 and −0.38 GPa, which is a bulk modulus of 22.0 GPa. Each 1% of volume changes a by 0.33%, b by 0.06% and c by 0.57%, and the angles too.", "The r²SCAN+rVV10 gap changes by −48 meV when squeezed and by +48 meV when stretched, so dE/d ln V is 2.40 eV and dE/dP is −109.1 meV per GPa.", "The least direct gap changes by −39 meV when squeezed and by +44 meV when stretched, so its dE/d ln V is 2.07 eV and its dE/dP is −94.2 meV per GPa.", "The remaining notes are on the crystal's structure and ground state.", "The crystal's relaxation moved far from the starting structure.", "At its size, the gap in r²SCAN+rVV10 is typically 20 to 40% too narrow, by our tests, and can be under half the real one."]}, "run_times": {"this_property": ["r²SCAN+rVV10 relaxation in a fixed cell, 9 runs (10 atoms, 180 k-points): from 9 s (1 step) to 29 s (4 steps) on 16 vCPUs (AMD EPYC), summing to 2.9 min.", "r²SCAN+rVV10 single point with band energies, 3 runs (10 atoms, 120 k-points, bands at 53 k-points): 8 to 10 s each on 16 vCPUs (AMD EPYC), summing to 26 s.", "Together these used 53 vCPU-minutes."]}}